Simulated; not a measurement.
{"formula": "C12H44N4O16P4", "space_group": "P-1", "property": "relaxed structure and formation energy", "method": {"name": "r²SCAN+rVV10", "program": "dft", "known_error": "On molecular and organic crystals with hydrogen in our tests, none with a Hubbard U, it put 14 formation energies 0.1 eV per atom below their measured enthalpies, and made volumes 5% too small, on average. Its competing phases and elements may have used any of our builds. Put on one zero, their energies agreed within 0.13 meV per atom in nine of ten, but about one magnetic run in fifty ended in another state."}, "notes": ["The hull is built from a list of measured and predicted phases of these elements, in the same method. Most of those were relaxed by a learned potential and then loosely by DFT, which in a few left the potential's cell as it was.", "The formation energy leaves out zero-point energy, which matters with so much hydrogen, and in our tests those of compounds rich in N–H bonds lay 0.06 to 0.19 eV per atom below their measured enthalpies.", "The cohesive energy is relative to free atoms, and not to free molecules.", "An organic compound can lie far above the hull and still keep, since its bonds change only over high barriers.", "The groups are judged by their atoms' distances, and leave out bonds to metals.", "A label such as C1 counts that element's sites, in the structure's order.", "The formation energy is relative to graphite, H₂ molecules, black P (measured enthalpies usually start from red P or else from white P, which lies higher), O₂ molecules and N₂ molecules.", "Our list of phases has no other structure of this formula, so none was compared.", "In a crystal of molecules, the gap in r²SCAN+rVV10 was typically 35 to 45% narrower than by G₀W₀ in our tests."], "structure": {"cell": {"a": 8.272, "b": 8.843, "c": 10.842, "alpha": 66.09, "beta": 75.1, "gamma": 62.8}, "sites": [["C", "2i", 0.0256, 0.4475, 0.4525], ["C", "2i", 0.0865, 0.1581, 0.6455], ["C", "2i", 0.209, 0.1593, 0.4157], ["C", "2i", 0.2976, 0.9125, 0.944], ["C", "2i", 0.3729, 0.2554, 0.0528], ["C", "2i", 0.4208, 0.5843, 0.0097], ["H", "2i", 0.0704, 0.2185, 0.7201], ["H", "2i", 0.0431, 0.837, 0.3652], ["H", "2i", 0.0607, 0.7529, 0.8239], ["H", "2i", 0.0279, 0.3141, 0.9516], ["H", "2i", 0.0939, 0.5569, 0.569], ["H", "2i", 0.0894, 0.4504, 0.8254], ["H", "2i", 0.0932, 0.505, 0.3565], ["H", "2i", 0.0929, 0.1345, 0.4125], ["H", "2i", 0.1163, 0.0708, 0.1793], ["H", "2i", 0.1867, 0.0194, 0.6745], ["H", "2i", 0.1731, 0.9128, 0.9273], ["H", "2i", 0.2718, 0.2629, 0.5308], ["H", "2i", 0.293, 0.9052, 0.0474], ["H", "2i", 0.2547, 0.363, 0.0813], ["H", "2i", 0.32, 0.0312, 0.8717], ["H", "2i", 0.2452, 0.2413, 0.3163], ["H", "2i", 0.2951, 0.6032, 0.9797], ["H", "2i", 0.3249, 0.033, 0.4518], ["H", "2i", 0.3669, 0.1254, 0.1144], ["H", "2i", 0.3775, 0.2784, 0.9455], ["H", "2i", 0.3974, 0.58, 0.1147], ["H", "2i", 0.4619, 0.7571, 0.8225], ["P", "2i", 0.3781, 0.632, 0.6568], ["P", "2i", 0.4308, 0.7345, 0.3609], ["O", "2i", -0.0011, 0.3981, 0.8601], ["O", "2i", 0.0189, 0.1677, 0.1234], ["O", "2i", 0.2247, 0.5963, 0.7531], ["O", "2i", 0.3121, 0.7157, 0.5071], ["O", "2i", 0.3093, 0.8907, 0.2597], ["O", "2i", 0.3876, 0.2784, 0.629], ["O", "2i", 0.4529, 0.7471, 0.6732], ["O", "2i", 0.4499, 0.5548, 0.3412], ["N", "2i", 0.1567, 0.2582, 0.512], ["N", "2i", 0.4553, 0.7493, 0.9231]], "relaxed_in": "r²SCAN+rVV10", "before_relaxation": {"source": "a measured one from the Crystallography Open Database", "space_group": "P-1", "cell": {"a": 8.557, "b": 9.064, "c": 10.961, "alpha": 66.83, "beta": 75.36, "gamma": 62.05}, "sites": [["C", "2i", 0.03, 0.4445, 0.4553], ["C", "2i", 0.0651, 0.1647, 0.6437], ["C", "2i", 0.2265, 0.1587, 0.4274], ["C", "2i", 0.2857, 0.9023, 0.9487], ["C", "2i", 0.3918, 0.2479, 0.0623], ["C", "2i", 0.4231, 0.5807, 0.0138], ["H", "2i", 0.0217, 0.2254, 0.7111], ["H", "2i", 0.031, 0.8285, 0.3761], ["H", "2i", 0.0335, 0.7683, 0.8257], ["H", "2i", 0.0391, 0.3319, 0.93], ["H", "2i", 0.0711, 0.5579, 0.5745], ["H", "2i", 0.0862, 0.428, 0.8278], ["H", "2i", 0.1074, 0.4977, 0.371], ["H", "2i", 0.1176, 0.1524, 0.4021], ["H", "2i", 0.1279, 0.0968, 0.1684], ["H", "2i", 0.1501, 0.0448, 0.6719], ["H", "2i", 0.1864, 0.8995, 0.9395], ["H", "2i", 0.2312, 0.2626, 0.5507], ["H", "2i", 0.2728, 0.9017, 0.0354], ["H", "2i", 0.2858, 0.3436, 0.0873], ["H", "2i", 0.295, 0.0117, 0.8858], ["H", "2i", 0.3073, 0.218, 0.3527], ["H", "2i", 0.3089, 0.5945, 0.9984], ["H", "2i", 0.3168, 0.0406, 0.4721], ["H", "2i", 0.3894, 0.134, 0.1234], ["H", "2i", 0.3962, 0.2659, 0.9665], ["H", "2i", 0.4063, 0.5751, 0.1053], ["H", "2i", 0.4467, 0.751, 0.8435], ["P", "2i", 0.3659, 0.6299, 0.6545], ["P", "2i", 0.4405, 0.732, 0.3619], ["O", "2i", 0.0036, 0.3931, 0.8614], ["O", "2i", 0.0365, 0.17, 0.1277], ["O", "2i", 0.2093, 0.6048, 0.7362], ["O", "2i", 0.3204, 0.7135, 0.5023], ["O", "2i", 0.3237, 0.8829, 0.2616], ["O", "2i", 0.3886, 0.2783, 0.6224], ["O", "2i", 0.4342, 0.7354, 0.683], ["O", "2i", 0.4689, 0.5562, 0.3381], ["N", "2i", 0.1486, 0.2584, 0.5248], ["N", "2i", 0.4423, 0.7461, 0.9239]]}}, "values": {"formation_energy_eV_per_atom": -0.758, "energy_above_hull_meV_per_atom": 100, "cohesive_energy_eV_per_atom": 4.19, "band_gap_eV": 6.45, "gap_is_direct": false, "least_direct_gap_eV": 6.48, "density_g_per_cm3": 1.61, "volume_Å3_per_atom": 8.03, "magnetic_order": "none", "covalent_groups_of_non_metals_per_formula_unit": {"C6H18N2": 2, "H2O": 4, "P4O12": 1}, "dimensions_of_bonding": 0, "is_polar": false, "nearest_neighbours_Å": {"H–O": 0.97, "H–N": 1.05, "C–H": 1.08, "P–O": 1.48}, "neighbours": {"C1 and C6": "2 H at 1.09 Å (108 to 109° apart), 1 N at 1.49 Å and 1 C at 1.52 Å (N–C–C 111°)", "C2, C3, C4 and C5": "3 H at 1.08 to 1.09 Å and 1 N at 1.48 to 1.49 Å", "H1, H2, H5, H7, H8, H10, H11, H13, H14, H15, H16, H17, H18, H19, H20 and H21": "1 C at 1.08 to 1.09 Å", "H3": "1 O at 0.98 Å, facing 1 O at 1.72 Å (O–H···O 170°)", "H4, H6 and H9": "1 O at 0.97 to 0.98 Å, facing 1 O at 1.76 to 1.89 Å (O–H···O 165 to 172°)", "H12 and H22": "1 N at 1.05 Å, facing 1 O at 1.68 Å (N–H···O 152 to 170°)", "P1 and P2": "4 O at 1.48 to 1.62 Å", "O1 and O2": "2 H at 0.97 to 0.98 Å (107° apart)", "O3, O5, O6 and O7": "1 P at 1.48 to 1.49 Å", "O4 and O8": "2 P at 1.61 to 1.62 Å (130 to 132° apart)", "N1 and N2": "1 H at 1.05 Å and 3 C at 1.48 to 1.49 Å"}, "lowest_mixture_of_other_formulas": [{"formula": "NH4H2PO4", "space_group": "Fdd2", "share_of_atoms": 0.6, "formation_energy_eV_per_atom": -1.296, "structure_is_from": "the Materials Project"}, {"formula": "CH4", "space_group": "I-43m", "share_of_atoms": 0.312, "formation_energy_eV_per_atom": -0.258, "structure_is_from": "the Materials Project"}, {"formula": "C", "share_of_atoms": 0.087}], "energy_above_that_mixture_meV_per_atom": 100}, "measured": ["The calculation began from the structure of COD 2005987 (Thabet et al., Acta Crystallographica C, 1997, doi:10.1107/S0108270196012139)."], "notes_on_the_results": {"notes": ["DFT reaches this structure both by itself and after a learned potential has taken the relaxation's first steps. No distortion of lower symmetry was looked for, except any that an order of spins or orbitals brings, so the crystal may be unstable against one.", "Its volume ends 7% smaller than in the measured structure from which it began. The calculation leaves out thermal and zero-point expansion.", "Through its 4 O, each P shares corners with 2 P (P–O–P 130 to 132°). That count leaves out C and N.", "The strongest bonds, judged by their lengths, form separate C₆H₁₈N₂, P₄O₁₂ and H₂O groups, and the shortest contact between those is H–O at 1.68 Å. Between atoms other than H it is O–N at 2.65 Å.", "No moments survive from a start with parallel spins.", "The band gap is indirect, from the zone-boundary point k = (0.5, 0, 0.5) to Γ. The least direct gap lies at Γ. Here k is in the reciprocal axes of the conventional cell."]}, "run_times": {"relaxation_and_ground_state": ["The learned potential PET-MAD, first guess at the structure, which DFT may not use (80 atoms): 57 s on 4 vCPUs (AMD EPYC).", "r²SCAN+rVV10 single point, 2 runs (80 atoms, 18 k-points, spin-polarised): 15 to 31 s each on 16 vCPUs.", "r²SCAN+rVV10 relaxation, 4 runs (80 atoms): from 23 s (18 k-points, 11 steps) to 58 s (12 k-points, 9 steps) on 16 vCPUs, summing to 2.3 min.", "r²SCAN+rVV10 single point with band energies, 2 runs (80 atoms, 18 k-points): 55 s (bands at 29 k-points) and 71 s (bands at 96 k-points) on 16 vCPUs (Intel Xeon).", "Together these used 86 vCPU-minutes."]}}